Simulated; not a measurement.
{"formula": "Sc2Ru5ZnB2", "space_group": "P4/mbm", "property": "electric field gradients and quadrupole couplings", "method": {"name": "r²SCAN", "program": "dft", "known_error": "In our tests on 74 crystals, 83 quadrupole couplings of various elements lay typically 10% from the measured ones, and within 25% four times in five, though small ones can be far off."}, "notes": ["The gradients are for atoms at rest. Vzz is the tensor's principal value of largest size. A coupling is the size of eQVzz/h, for the isotope's tabulated quadrupole moment Q (Stone, IAEA, INDC(NDS)-0833, 2021). A site's number counts its element's sites in the structure's order."], "caution": "Some of these results are doubtful; see the notes after them.", "structure": {"cell": {"a": 9.284, "c": 3.024}, "sites": [["Sc", "4g", 0.1738, 0.6738, 0], ["Ru", "2c", 0, 0.5, 0.5], ["Ru", "8j", 0.0718, 0.2147, 0.5], ["Zn", "2a", 0, 0, 0], ["B", "4g", 0.3737, 0.8737, 0]], "relaxed_in": "r²SCAN", "starting_structure": "a calculated one from the Alexandria database"}, "values": {"sites": {"Sc": {"Vzz_1e21_V_per_m2": 2.44, "asymmetry": 0.87, "isotope": "45Sc", "quadrupole_coupling_size_MHz": 13.0, "highest_NQR_line_MHz": 2.55}, "Ru1": {"Vzz_1e21_V_per_m2": -7.42, "asymmetry": 0.75, "isotope": "101Ru", "quadrupole_coupling_size_MHz": 82.5, "highest_NQR_line_MHz": 22.8}, "Ru2": {"Vzz_1e21_V_per_m2": 3.81, "asymmetry": 0.14, "isotope": "101Ru", "quadrupole_coupling_size_MHz": 42.4, "highest_NQR_line_MHz": 12.7}, "Zn": {"Vzz_1e21_V_per_m2": 0.64, "asymmetry": 0.0, "isotope": "67Zn", "quadrupole_coupling_size_MHz": 1.89, "highest_NQR_line_MHz": 0.568}, "B": {"Vzz_1e21_V_per_m2": 0.26, "asymmetry": 0.24, "Vzz_axis": "at right angles to c", "isotope": "11B", "quadrupole_coupling_size_MHz": 0.259, "highest_NQR_line_MHz": 0.131}}}, "ground_state": {"method": "r²SCAN", "program": "dft", "energy_above_hull_meV_per_atom": 20, "magnetic_order": "none"}, "notes_on_the_results": {"notes": ["By Löwdin's projections, B's p orbital along the axis of Vzz holds 0.87 electrons, and the two across it 0.88 each on average. These counts move charge from anions to cations, so they compare only between sites with like neighbours, and to about 0.03 electron. In our tests an imbalance of under 0.2 electron followed the gradient poorly.", "At Sc, Ru1, Ru2 and Zn, a coarser mesh of k-points may change the gradient by up to a quarter, or by 0.04 × 10²¹ V/m² where it is small.", "Where the asymmetry is near 1, Vzz's sign and axis say little."]}, "run_times": {"this_property": ["r²SCAN single point with electric field gradients, 2 runs (20 atoms): 14 s (700 k-points) and 15 s (352 k-points) on 16 vCPUs.", "r²SCAN single point (20 atoms, 352 k-points): 13 s on 16 vCPUs (AMD EPYC).", "Together these used 11 vCPU-minutes."]}}